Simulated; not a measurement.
{"formula": "Ta4Co5As5", "space_group": "I-4", "property": "point defect", "of": {"defect": "interstitial H"}, "method": {"name": "r²SCAN supercell at one k-point, searched from several starting structures in PBEsol, corrected for its size, and set against HSE06's band edges", "program": "VASP 6.6.1, with our DFT code for the band edges and the permittivity, and pydefect 0.10.1 for the correction", "known_error": "Hydrogen's levels were 0.07 eV from measured ones on average in eight semiconductors; formation energies were 0.5 eV off for Schottky and Frenkel pairs, nearly all in halides, and a like calculation of neutral oxygen vacancies was 0.8 eV off."}, "notes": ["H₂ is taken as no richer than at 1000 K and 1 bar, and all else is at 0 K.", "Only its likeliest places were calculated, so a lower one may have been missed. Only the nearest neighbours are listed, so longer bonds may be left out. HSE06 may make the gap of a non-magnetic compound of Co far too wide, as it does pyrite's by over 1 eV, so levels may lie nearer one edge or both than is given. The edges' error also passes into the formation energies of charged states, and of those with a shallow or localised carrier.", "The remaining notes are on the crystal's structure and ground state.", "The gap in r²SCAN is typically 20 to 30% too narrow, by our tests."], "structure": {"cell": {"a": 8.854, "c": 5.656}, "sites": [["Ta", "8g", 0.0979, 0.2003, 0.2517], ["Co", "2a", 0, 0, 0], ["Co", "8g", 0.1061, 0.7095, 0.4876], ["As", "2c", 0, 0.5, 0.25], ["As", "8g", 0.0946, 0.2124, 0.7512]], "relaxed_in": "r²SCAN", "starting_structure": "a calculated one from the Open Quantum Materials Database"}, "values": {"host_band_gap_eV": 1.89, "stable_charges": [1, -1], "transition_levels": [{"charges": "+1/-1", "above_valence_band_eV": 1.63, "below_conduction_band_eV": 0.26}], "formation_energy_with_fermi_level_at_valence_band_top_eV": {"+1": 0.1, "-1": 3.35}, "formation_energy_with_fermi_level_in_mid_gap_eV": 1.04, "growth_for_these_energies": {"favours_the_defect": "most", "chemical_potentials_from_elements_at_0_K_eV": {"H": -0.71}, "in_equilibrium_with": ["H₂ gas at 1000 K and 1 bar"]}}, "ground_state": {"method": "r²SCAN", "program": "our DFT code", "energy_above_hull_meV_per_atom": 0, "magnetic_order": "none"}, "notes_on_the_results": {"notes": ["Charges from +1 to −1 were calculated, in a supercell of 56 atoms whose images lie 10.5 Å apart. There, at one mean-value k-point, away from Γ, VASP relaxed 13 defect structures with PBEsol, and then, with r²SCAN, the best at each charge that the defect held. A relaxation stops, often at its first step in the second functional, once it is predicted to gain under 4 meV more in the first or 8 meV in the second, and that gain is counted. One that runs out of steps may have up to 50 meV left. The size correction (after Kumagai and Oba) uses a static permittivity of 25.", "Aligned by the mean electrostatic potential, HSE06's valence-band top lies 0.51 eV below r²SCAN's, and its conduction-band bottom 0.03 eV above r²SCAN's, whose gap is 1.34 eV with the supercell's settings. These values leave out spin–orbit coupling, which narrows the ground state's gap by 0.02 eV. Unless it is said below, a deep level stays put while those edges move, so its depth changes by that edge's shift.", "The level (+1/−1) takes more than one electron at once (negative U), and there the charge 0 lies 0.21 eV higher by a hydrogen-like estimate.", "At a charge of +1, it has 1 Co at 1.50 Å. At a charge of −1, it has 4 Ta at 2.30 to 2.36 Å, 4 As at 2.53 to 2.57 Å and 4 Co at 2.78 Å."]}, "run_times": {"this_property": ["Our DFT code, r²SCAN single point (14 atoms, 45 k-points): 15 s on 4 vCPUs (AMD EPYC).", "Our DFT code, HSE06 single point with band energies (14 atoms, 81 k-points, bands at 7 k-points): 3.9 min on 16 vCPUs (AMD EPYC).", "Our DFT code, r²SCAN single point with band energies (14 atoms, 5×5×5 k-mesh, bands at 4 k-points): 26 s on 4 vCPUs (AMD EPYC).", "Our DFT code, r²SCAN DFPT Γ-point phonons, permittivity and Born charges with their ground state (14 atoms, 96 k-points, further k-points of its own for the field's response): 77 s on 16 vCPUs (AMD EPYC).", "pydefect, finite-size charge corrections, 13 runs: 2 to 4 s each on 4 vCPUs (AMD EPYC), summing to 39 s.", "Its runs, timed or not, include those on the perfect crystal, and any on an element, but not those behind its hull of competing phases."]}}